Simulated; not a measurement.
{"formula": "Sn2TeBr2", "space_group": "R-3m", "property": "electric field gradients and quadrupole couplings", "method": {"name": "r²SCAN+rVV10", "program": "dft", "known_error": "In our tests on 74 crystals, 83 quadrupole couplings of various elements lay typically 10% from the measured ones, and within 25% four times in five, though small ones can be far off."}, "notes": ["The gradients are for atoms at rest. Vzz is the tensor's principal value of largest size. A coupling is the size of eQVzz/h, for the isotope's tabulated quadrupole moment Q (Stone, IAEA, INDC(NDS)-0833, 2021).", "Spin–orbit coupling is left out, which can move the gradients at and beside Sn and Te. In our tests it moved some heavy elements' by next to nothing, and Bi's in Bi₂Se₃ by over half.", "The remaining notes are on the crystal's structure and ground state.", "The gap in r²SCAN+rVV10 is typically 20 to 30% too narrow, by our tests.", "With spin–orbit coupling a gap in r²SCAN+rVV10 is usually too narrow, so it needn't be nearer the real one than the gap without."], "values": {"sites": {"Sn": {"Vzz_1e21_V_per_m2": 0.69, "asymmetry": 0.0}, "Te": {"Vzz_1e21_V_per_m2": 4.21, "asymmetry": 0.0}, "Br": {"Vzz_1e21_V_per_m2": -3.79, "asymmetry": 0.0, "Vzz_axis": "along c", "isotope": "79Br", "quadrupole_coupling_size_MHz": 28.3, "highest_NQR_line_MHz": 14.1}}}, "structure": {"cell": {"a": 4.389, "c": 29.721}, "sites": [["Sn", "6c", 0, 0, 0.3972], ["Te", "3a", 0, 0, 0], ["Br", "6c", 0, 0, 0.2155]], "relaxed_in": "r²SCAN+rVV10", "starting_structure": "a calculated one from the Alexandria database"}, "ground_state": {"method": "r²SCAN+rVV10", "program": "dft", "energy_above_hull_meV_per_atom": 53, "magnetic_order": "none"}, "notes_on_the_results": {"notes": ["By Löwdin's projections, Br's p orbital along the axis of Vzz holds 1.81 electrons, and the two across it 1.75 each on average. These counts move charge from anions to cations, so they compare only between sites with like neighbours, and to about 0.03 electron. In our tests an imbalance of under 0.2 electron followed the gradient poorly."]}, "run_times": {"this_property": ["r²SCAN+rVV10 single point with electric field gradients (5 atoms, 338 k-points): 21 s on 4 vCPUs (Intel Xeon).", "r²SCAN+rVV10 single point (5 atoms, 338 k-points): 16 s on 4 vCPUs (Intel Xeon).", "Together these used 2.5 vCPU-minutes."]}}